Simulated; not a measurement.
{"formula": "Cr6AlGe", "space_group": "Pm-3", "property": "altermagnetism and spin splitting", "method": {"name": "r²SCAN", "program": "dft", "known_error": "Its classing of a given order agreed with a second analysis for all 137 antiferromagnets in our tests, so it is as sure as the calculated order and structure."}, "notes": ["The remaining notes are on the crystal's structure and ground state.", "r²SCAN puts the magnetic metals Cr, Fe and Co too low in energy beside many of their compounds, so one that has been made can seem unstable, most of all where that element is among its competing phases.", "r²SCAN can give a metal moments that are too large, or that the real one lacks, and can choose the wrong order."], "caution": "The crystal's structure or ground state is in some doubt; see the notes after the results.", "structure": {"cell": {"a": 4.715}, "sites": [["Cr", "6f", 0.25, 0, 0.5], ["Al", "1a", 0, 0, 0], ["Ge", "1b", 0.5, 0.5, 0.5]], "relaxed_in": "r²SCAN", "starting_structure": "a guess, made by putting other elements into another crystal's structure, and relaxing or resizing it with learned potentials"}, "values": {"is_altermagnet": false, "largest_spin_moment_within_a_sphere_μB": 2.23}, "ground_state": {"method": "r²SCAN", "program": "dft", "energy_above_hull_meV_per_atom": 99, "magnetic_order": "antiferromagnetic"}, "notes_on_the_results": {"notes": ["In the calculated order, spins are opposed in all of the Cr–Cr pairs at 2.36 Å and in half at 2.89 Å. The real crystal's pattern can be another.", "It isn't an altermagnet, since an inversion takes one spin's atoms to the other's, which makes the two spins' bands the same at every k-point. None of the orders that were searched is one.", "The remaining notes are on the crystal's structure and ground state.", "In its magnetic order, a distortion strains the crystal by up to 1.1%, which is averaged out in the structure that is given."]}}